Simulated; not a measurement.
{"formula": "Na2CaOsCl8", "space_group": "P2/m", "property": "Mössbauer parameters", "of": {"nucleus": "189Os"}, "method": {"name": "r²SCAN+rVV10", "program": "dft", "known_error": "These runs use the DFT code's usual PAW data, as the ground state did."}, "notes": ["The parameters are for atoms at rest. Velocities are for the γ ray of 36.2 keV. The coupling is eQVzz, for the ground level's tabulated quadrupole moment Q of +860 mb (Stone, IAEA, INDC(NDS)-0833, 2021).", "The hyperfine field rests on the calculated magnetic order, leaves out its orbital and dipolar parts, which can be as large, and isn't given as a value. It has hardly been tested at this nucleus, and may be several times off.", "The isomer shift is against a source of ¹⁸⁹Ir, from the density at the nucleus by a straight line that is fitted to the measured shifts of 5 sites. So few sites, none of them in an alloy, make the known error itself unsure, and three of them are complex ions, which we calculated in salts of our own choice. We haven't compared this nucleus's calculated couplings with measured ones.", "Spin–orbit coupling is left out, which can move the gradients at and beside Os. In our tests it moved some heavy elements' by next to nothing, and Bi's in Bi₂Se₃ by over half.", "The gradients are those of the magnetic state, whose order, uneven filling of the orbitals or slight distortion can give a site a gradient or an asymmetry that the structure's symmetry forbids.", "The gradient at Os depends on how its open d shell is filled, which spin–orbit coupling, left out here, can change. In our tests on four salts of Fe with nearly degenerate d orbitals, the splittings were mostly 1.6 to 3 times too large.", "The remaining notes are on the crystal's structure and ground state.", "Without a U, the gap in r²SCAN+rVV10 of a compound with moments on an open d shell can be several times too narrow.", "With spin–orbit coupling a gap in r²SCAN+rVV10 is usually too narrow, so it needn't be nearer the real one than the gap without.", "The magnetic orders were compared without spin–orbit coupling, which is strong on Os, and can change which is lowest.", "r²SCAN+rVV10 can choose the wrong magnetic order, or give one to a crystal that really has none."], "caution": "The crystal's structure or ground state is in some doubt; see the notes after the results.", "values": {"sites": {"Os": {"isomer_shift_mm_per_s": 1.07, "quadrupole_coupling_mm_per_s": 22.55, "Vzz_1e21_V_per_m2": 31.7, "asymmetry": 0.07, "Vzz_axis": "towards a neighbouring Cl", "contact_hyperfine_field_T": null}}}, "structure": {"cell": {"a": 6.023, "b": 7.914, "c": 6.277, "beta": 90.96}, "sites": [["Na", "2i", 0, 0.2489, 0], ["Ca", "1g", 0.5, 0, 0.5], ["Os", "1h", 0.5, 0.5, 0.5], ["Cl", "2m", 0.2359, 0, 0.1672], ["Cl", "2n", 0.2836, 0.5, 0.1927], ["Cl", "4o", 0.2729, 0.2879, 0.6451]], "relaxed_in": "r²SCAN+rVV10", "starting_structure": "a calculated one from the Alexandria database"}, "ground_state": {"method": "r²SCAN+rVV10", "program": "dft", "energy_above_hull_meV_per_atom": 62, "magnetic_order": "antiferromagnetic"}, "notes_on_the_results": {"notes": ["At Os the calculation gives a contact hyperfine field of size 55.8 T.", "By Löwdin's projections in the DFT code, Os's d orbitals hold 6.36 electrons, and dxy + dx²−y² − (dxz + dyz)/2 − dz² is +0.62, with z along the axis of Vzz. These counts move charge from anions to cations, so they compare only between sites with like neighbours, and to about 0.03 electron. A positive imbalance makes Vzz more positive, but uneven p orbitals, which aren't counted, often outweigh it.", "The remaining notes are on the crystal's structure and ground state.", "By the formula's charges, its Os has four 5d electrons, and in an octahedron spin–orbit coupling usually leaves such an ion with no moment (J = 0). So the real crystal may well have no moments on Os, and no order of them. In our tests K₂OsBr₆ and Ba₂YIrO₆ kept their moments even with the coupling, though both are really non-magnetic (Warzanowski et al., doi:10.1103/PhysRevB.108.125120, 2023; and Hammerath et al., arXiv:1707.06027, 2017)."]}, "run_times": {"this_property": ["r²SCAN+rVV10 single point with electric field gradients (24 atoms, 72 k-points, spin-polarised): 16 s on 16 vCPUs (Intel Xeon).", "r²SCAN+rVV10 single point (24 atoms, 72 k-points, spin-polarised): 84 s on 16 vCPUs (Intel Xeon).", "Together these used 27 vCPU-minutes."]}}